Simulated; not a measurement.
{"formula": "Ti3TaPd", "space_group": "C2/m", "property": "plasma frequency and Fermi velocity", "method": {"name": "r²SCAN", "program": "The DFT code and BoltzTraP2 26.3.1", "known_error": "In our tests on 28 metals, its plasma frequencies missed the measured ones by 13% in the median and were mostly too high, most of all in the magnets Fe and FeSn, at 1.7 and 2.6 times the measured."}, "notes": ["BoltzTraP2 interpolated the bands from 3981 irreducible k-points. The sums over the Fermi surface are at 300 K, without spin–orbit coupling. The plasma frequency is Drude's, unscreened. All electrons are taken to have one mean free path λ, which isn't calculated. Correlations that make electrons heavier are left out.", "These are the figures of the magnetic order that is given, and can change much with that order."], "caution": "The crystal's structure or ground state is in some doubt; see the notes after the results.", "structure": {"cell": {"a": 15.937, "b": 3.289, "c": 6.463, "beta": 101.96}, "sites": [["Ti", "4i", 0.001, 0, 0.2474], ["Ti", "4i", 0.1965, 0, 0.8538], ["Ti", "4i", 0.4046, 0, 0.4481], ["Ta", "4i", 0.1999, 0, 0.3504], ["Pd", "4i", 0.4024, 0, 0.9513]], "relaxed_in": "r²SCAN", "starting_structure": "a calculated one from the Alexandria database"}, "values": {"plasma_frequency_eV": 3.02, "rms_fermi_velocity_1e5_m_per_s": 2.73, "resistivity_times_mean_free_path_1e-16_ohm_m2": 15.3, "lowest_plasma_frequency_eV": 2.23, "highest_plasma_frequency_eV": 3.91, "resistivity_times_mean_free_path_along_best_axis_1e-16_ohm_m2": 9.04, "resistivity_times_mean_free_path_along_worst_axis_1e-16_ohm_m2": 28.4}, "ground_state": {"method": "r²SCAN", "program": "dft", "energy_above_hull_meV_per_atom": 74, "magnetic_order": "antiferromagnetic"}, "notes_on_the_results": {"notes": ["The plasma frequency is 3.91 eV along b, 2.67 at 13° from the normal to the bc plane and 2.23 at 13° from c, with a root mean square of 3.02. On their own k-mesh, these sums have 0.78 states per eV and atom at the Fermi level.", "The resistivity times λ is 9.04 × 10⁻¹⁶ Ω m² along b, 20.0 at 14° from the normal to the bc plane and 28.4 at 14° from c, with a harmonic mean of 15.3.", "The remaining notes are on the crystal's structure and ground state.", "DFT often gives a metal weak moments that the real one lacks, so this one's may not be real."]}, "run_times": {"this_property": ["r²SCAN single point with band energies, 24 runs (20 atoms, 300 k-points, spin-polarised): from 63 s (bands at 341 k-points) to 2.6 min (bands at 320 k-points) on 16 vCPUs (AMD EPYC), summing to 42 min.", "BoltzTraP2, band interpolation and Boltzmann transport, 4 runs (20 atoms, 44 bands): from 6 s (64 irreducible k-points) to 18 s (1,366 irreducible k-points) on 4 vCPUs (AMD EPYC), summing to 40 s.", "BoltzTraP2, band interpolation and Boltzmann transport (20 atoms, 44 bands, 3,981 irreducible k-points): 59 s on 32 vCPUs (AMD EPYC).", "Together these used 12 vCPU-hours."]}}